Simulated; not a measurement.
{"material": "amorphous Sc₀.₅Zr₀.₅O₁.₅N₀.₁₇ on GaN", "family": "amorphous insulators on GaN and silicon carbide", "design": {"channel": "GaN", "host": "Sc", "guest": "Zr", "share": 0.5, "nitrogen": 0.1}, "what": "one cell of amorphous Sc₀.₅Zr₀.₅O₁.₅N₀.₁₇", "formula": "Sc19Zr19N7O56", "method": "Quenched from the melt with the learned potential PET-MAD, which also gave the vibrations, and relaxed with its cell in r²SCAN (our DFT code). The gap with vibrations is from one snapshot, so its difference from the gap at rest is noisy. A gap is at Γ. It passes over one filled level for every 20 anions, and up to as many empty ones that are spread over fewer than ten atoms. The optical permittivity is from r²SCAN in VASP.", "check_against_measurements": {"summary": "Barriers for holes were compared with 18 photoemission values from three groups, mostly of simple oxides on GaN. A change of insulator within one group's values was 0.63 eV off, against 1.03 eV for predicting no change, but among the metal oxides alone it was hardly better than predicting no change. Barriers for electrons failed the same check (1.6 eV off, no better than no change), and oxynitrides, the interface's own dipole and the other properties are unchecked.", "properties": {"barrier for holes": {"bar": "missed, with an error in a change of 0.63 eV, where 0.5 was allowed and predicting no change gives 1.03", "least_change_taken_as_resolved": "0.65 eV"}}, "failed": {"barrier for electrons": "an error in a change of 1.63 eV, against a bar of 0.50 and 1.60 for predicting no change"}}, "known_limit": "Against 12 measured cases on GaN and SiC, ten of this method's conduction edges were within about 0.8 eV, as often high as low. MgO's was about 3 eV too low, and that of an oxide of Al and Ti 1.5 eV too high. So a change in the barrier for electrons between insulators was no better than predicting none.", "caveats": ["By our own rule, a cell is partly crystallised if its cations' strongest Bragg peak is over half a perfect crystal's. Glassy ones have 0.15 to 0.4 of it, and some lie between.", "The hybrid's gaps of these glasses can miss those of real films by about 2 eV either way. Silica's is 9.9 eV against a measured 8.9 (Afanas'ev and Stesmans, 2000), and MgO's barriers on GaN are 2.3 eV for holes and 0.1 for electrons, against a measured 1.2 and 2.8 (Supardan and colleagues, 2019)."], "quench_ps": 14.4, "partly_crystallised": false, "density_g_cm3": 4.589, "optical_permittivity_zz": 4.739, "gap_ev": {"r2scan": 3.493, "hse06": 4.387, "dielectric_dependent_pbe0": 4.82, "dielectric_dependent_pbe0_with_vibrations": 4.333}, "cations": {"Sc": {"anions_around": 6.053, "median_bond_angstrom": 2.125}, "Zr": {"anions_around": 6.263, "median_bond_angstrom": 2.13}}, "largest_force_left_ev_angstrom": 0.029, "structure_from_learned_potential": {"lattice_angstrom": [[10.88, 0.0, 0.0], [0.0, 10.88, 0.0], [0.0, 0.0, 10.88]], "sites_fractional": [["Sc", 0.742, 0.3874, 0.6099], ["Zr", 0.0596, 0.2438, 0.1549], ["Zr", 0.4812, 0.7953, 0.4519], ["O", 0.9763, 0.8391, 0.8147], ["Zr", 0.9745, 0.1774, 0.4419], ["O", 0.5994, 0.3961, 0.4463], ["O", 0.0993, 0.6147, 0.8518], ["Sc", 0.1925, 0.1857, 0.8339], ["O", 0.3453, 0.6393, 0.4586], ["O", 0.8353, 0.0929, 0.0552], ["O", 0.7354, 0.3104, 0.79], ["Sc", 0.2654, 0.5056, 0.2995], ["O", 0.2093, 0.8115, 0.6902], ["O", 0.4456, 0.1896, 0.1432], ["N", 0.8718, 0.7772, 0.2809], ["Sc", 0.8219, 0.6674, 0.0742], ["O", 0.2783, 0.9547, 0.2116], ["Zr", 0.478, 0.5111, 0.5307], ["Sc", 0.4575, 0.0186, 0.2241], ["Sc", 0.4664, 0.2835, 0.3285], ["Zr", 0.3862, 0.7638, 0.124], ["Zr", 0.8101, 0.3946, 0.9336], ["O", 0.7223, 0.3483, 0.0946], ["O", 0.7867, 0.8399, 0.0269], ["O", 0.1574, 0.338, 0.7393], ["O", 0.2014, 0.1789, 0.027], ["O", 0.8229, 0.0216, 0.3676], ["Zr", 0.7518, 0.6533, 0.3735], ["Sc", 0.6445, 0.1786, 0.1006], ["O", 0.1008, 0.8519, 0.4001], ["Zr", 0.9243, 0.6562, 0.744], ["Zr", 0.6465, 0.8567, 0.6829], ["Sc", 0.6685, 0.1169, 0.4537], ["O", 0.5881, 0.1301, 0.9246], ["O", 0.0462, 0.9375, 0.0374], ["N", 0.4239, 0.4356, 0.2013], ["Sc", 0.083, 0.7737, 0.9525], ["Sc", 0.0719, 0.7283, 0.2575], ["O", 0.5809, 0.9517, 0.5173], ["Sc", 0.2305, 0.0152, 0.3859], ["O", 0.4875, 0.8319, 0.2697], ["N", 0.4109, 0.1072, 0.3961], ["Sc", 0.5721, 0.4933, 0.0953], ["O", 0.6836, 0.5417, 0.9489], ["O", 0.8921, 0.4866, 0.6723], ["O", 0.3226, 0.8801, 0.4902], ["O", 0.3683, 0.4277, 0.6591], ["Zr", 0.568, 0.6174, 0.8209], ["Zr", 0.4168, 0.0715, 0.595], ["O", 0.9159, 0.2809, 0.2746], ["O", 0.7471, 0.6994, 0.7522], ["N", 0.2177, 0.1069, 0.5805], ["O", 0.0152, 0.6638, 0.0925], ["O", 0.8015, 0.2487, 0.4926], ["Zr", 0.2316, 0.3008, 0.5721], ["O", 0.4906, 0.3761, 0.9472], ["O", 0.0919, 0.1197, 0.3027], ["Zr", 0.9027, 0.9958, 0.9067], ["Sc", 0.2346, 0.9898, 0.0328], ["O", 0.3429, 0.3887, 0.4334], ["O", 0.2387, 0.4343, 0.9442], ["O", 0.4994, 0.652, 0.042], ["O", 0.2366, 0.9973, 0.8414], ["N", 0.6448, 0.2119, 0.2924], ["O", 0.3723, 0.1952, 0.7566], ["O", 0.3804, 0.6376, 0.8097], ["O", 0.0197, 0.0989, 0.8116], ["Zr", 0.7542, 0.3602, 0.3057], ["O", 0.2577, 0.7967, 0.9819], ["Sc", 0.0069, 0.4987, 0.5146], ["Sc", 0.6127, 0.9422, 0.9611], ["O", 0.6357, 0.9959, 0.149], ["Sc", 0.0774, 0.4956, 0.0129], ["N", 0.1652, 0.3889, 0.1752], ["Sc", 0.3552, 0.8371, 0.8149], ["O", 0.9756, 0.337, 0.0064], ["O", 0.742, 0.9666, 0.805], ["O", 0.1558, 0.5593, 0.6141], ["Zr", 0.9115, 0.8737, 0.4561], ["O", 0.5604, 0.7991, 0.8543], ["O", 0.9006, 0.5567, 0.9316], ["Zr", 0.1894, 0.7269, 0.5267], ["O", 0.7544, 0.7903, 0.5134], ["O", 0.8261, 0.4976, 0.4383], ["O", 0.2495, 0.6724, 0.2072], ["O", 0.5981, 0.4826, 0.6837], ["Zr", 0.2456, 0.5136, 0.7745], ["O", 0.471, 0.9484, 0.7209], ["O", 0.0981, 0.5969, 0.3791], ["Sc", 0.1102, 0.9759, 0.6916], ["O", 0.5742, 0.6365, 0.3981], ["O", 0.7306, 0.5551, 0.2071], ["Sc", 0.8108, 0.9528, 0.1843], ["O", 0.9742, 0.0178, 0.5589], ["O", 0.5721, 0.1888, 0.6173], ["N", 0.0686, 0.3272, 0.4883], ["Zr", 0.54, 0.2563, 0.8031], ["O", 0.5272, 0.712, 0.6238], ["O", 0.9844, 0.7248, 0.5758], ["Zr", 0.3383, 0.3333, 0.0711], ["O", 0.4334, 0.9331, 0.0304]]}, "structure_after_r2scan": {"lattice_angstrom": [[10.748, -0.076, -0.062], [-0.076, 11.027, 0.071], [-0.062, 0.071, 10.937]], "sites_fractional": [["Sc", 0.7421, 0.3892, 0.6028], ["Zr", 0.0373, 0.2287, 0.1463], ["Zr", 0.4892, 0.7964, 0.4585], ["O", 0.9862, 0.8344, 0.8202], ["Zr", 0.9737, 0.1742, 0.4435], ["O", 0.5921, 0.3912, 0.4323], ["O", 0.0912, 0.6046, 0.8526], ["Sc", 0.1917, 0.1771, 0.8324], ["O", 0.3467, 0.6451, 0.4672], ["O", 0.9003, 0.0912, 0.0739], ["O", 0.7212, 0.3206, 0.7819], ["Sc", 0.2514, 0.4988, 0.2899], ["O", 0.2145, 0.8104, 0.6926], ["O", 0.4187, 0.1839, 0.1536], ["N", 0.8734, 0.7755, 0.2762], ["Sc", 0.8329, 0.6881, 0.0958], ["O", 0.2854, 0.9456, 0.2165], ["Zr", 0.4709, 0.5035, 0.5147], ["Sc", 0.4685, 0.0202, 0.2321], ["Sc", 0.4565, 0.2822, 0.3269], ["Zr", 0.3959, 0.7714, 0.1365], ["Zr", 0.7939, 0.4051, 0.9301], ["O", 0.7113, 0.3542, 0.0936], ["O", 0.7941, 0.8578, 0.036], ["O", 0.1599, 0.3334, 0.7409], ["O", 0.1918, 0.1732, 0.0224], ["O", 0.8186, 0.0225, 0.3704], ["Zr", 0.7504, 0.649, 0.3736], ["Sc", 0.5973, 0.2041, 0.0862], ["O", 0.1032, 0.8529, 0.3999], ["Zr", 0.9276, 0.657, 0.7437], ["Zr", 0.653, 0.8709, 0.6902], ["Sc", 0.6605, 0.1202, 0.4516], ["O", 0.6023, 0.1221, 0.9189], ["O", 0.0683, 0.9171, 0.0381], ["N", 0.4171, 0.4344, 0.1963], ["Sc", 0.1028, 0.7628, 0.9504], ["Sc", 0.081, 0.7336, 0.2559], ["O", 0.5851, 0.9558, 0.5237], ["Sc", 0.2292, 0.013, 0.3824], ["O", 0.505, 0.8438, 0.2796], ["N", 0.4139, 0.1072, 0.4003], ["Sc", 0.5694, 0.5061, 0.0994], ["O", 0.6377, 0.5169, 0.9257], ["O", 0.8906, 0.4916, 0.671], ["O", 0.3292, 0.8842, 0.4945], ["O", 0.3702, 0.428, 0.6582], ["Zr", 0.5724, 0.6237, 0.7925], ["Zr", 0.4121, 0.0643, 0.593], ["O", 0.9114, 0.2754, 0.2749], ["O", 0.751, 0.7091, 0.7474], ["N", 0.2093, 0.1012, 0.5723], ["O", 0.0231, 0.6614, 0.0936], ["O", 0.7972, 0.2486, 0.4872], ["Zr", 0.2329, 0.2932, 0.5756], ["O", 0.4814, 0.3243, 0.9565], ["O", 0.0867, 0.116, 0.3016], ["Zr", 0.9183, 0.9836, 0.918], ["Sc", 0.2465, 0.9883, 0.0339], ["O", 0.3321, 0.3868, 0.4297], ["O", 0.2378, 0.441, 0.9458], ["O", 0.5343, 0.6774, 0.0845], ["O", 0.2453, 0.9941, 0.8418], ["N", 0.6337, 0.2122, 0.284], ["O", 0.3653, 0.1932, 0.7378], ["O", 0.3836, 0.6331, 0.8077], ["O", 0.0242, 0.0886, 0.8095], ["Zr", 0.7488, 0.3556, 0.3002], ["O", 0.28, 0.7911, 0.9794], ["Sc", 0.0079, 0.4952, 0.5128], ["Sc", 0.6182, 0.9415, 0.9672], ["O", 0.6441, 0.0226, 0.1387], ["Sc", 0.0692, 0.4895, 0.0163], ["N", 0.1519, 0.3842, 0.1691], ["Sc", 0.3655, 0.8347, 0.8122], ["O", 0.9601, 0.3399, 0.0012], ["O", 0.7548, 0.9669, 0.8156], ["O", 0.1501, 0.5644, 0.6176], ["Zr", 0.9092, 0.8722, 0.4536], ["O", 0.5642, 0.7982, 0.8596], ["O", 0.8747, 0.5681, 0.9407], ["Zr", 0.1909, 0.7297, 0.5289], ["O", 0.7492, 0.7882, 0.5035], ["O", 0.8248, 0.4938, 0.4364], ["O", 0.2561, 0.6713, 0.2099], ["O", 0.6057, 0.5019, 0.6514], ["Zr", 0.2449, 0.5088, 0.7724], ["O", 0.4832, 0.9609, 0.733], ["O", 0.0971, 0.5998, 0.3792], ["Sc", 0.106, 0.9684, 0.6909], ["O", 0.5704, 0.6345, 0.4024], ["O", 0.7337, 0.5567, 0.2064], ["Sc", 0.8128, 0.9725, 0.1892], ["O", 0.9673, 0.0123, 0.5607], ["O", 0.5716, 0.1849, 0.6132], ["N", 0.0662, 0.3246, 0.4937], ["Zr", 0.5401, 0.2383, 0.797], ["O", 0.5262, 0.7357, 0.6325], ["O", 0.9847, 0.7359, 0.5793], ["Zr", 0.322, 0.3301, 0.0716], ["O", 0.4415, 0.9402, 0.0427]]}, "run_times": ["r²SCAN and HSE06 on the channel's crystal in our DFT code (4 atoms): 11 s on 16 vCPUs (Intel Xeon).", "melt, quench and vibrations of the glass with PET-MAD, 6 runs (101 atoms): 1,483 to 1,825 s each on 4 vCPUs (AMD EPYC, Intel Xeon).", "r²SCAN relaxation of the glass in our DFT code, 6 runs (101 atoms): 149 to 513 s each on 16 vCPUs (AMD EPYC, Intel Xeon).", "levels of the glass in our DFT code, once with HSE06 and twice with dielectric-dependent PBE0, 6 runs (101 atoms): 210 to 530 s each on 16 vCPUs (AMD EPYC, Intel Xeon).", "melt and quench of the insulator on the channel with PET-MAD, 10 runs (283 atoms): 1,057 to 1,893 s each on 16 vCPUs (AMD EPYC, Intel Xeon).", "r²SCAN relaxation of the stack in our DFT code, 10 runs (373 atoms): 391 to 630 s each on 16 vCPUs (AMD EPYC, Intel Xeon)."]}